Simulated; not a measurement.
{"formula": "Cu2AlBSe4", "space_group": "I-4", "property": "point defect", "of": {"defect": "Se vacancy"}, "method": {"name": "r²SCAN supercell at one k-point, searched from several starting structures in PBEsol, corrected for its size, and set against HSE06's band edges", "program": "VASP 6.6.1, with our DFT code for the band edges and the permittivity, and pydefect 0.10.1 for the correction", "known_error": "Seven anion vacancies' levels were 0.6 eV from measured ones on average; formation energies were 0.5 eV off for Schottky and Frenkel pairs, nearly all in halides, and a like calculation of neutral oxygen vacancies was 0.8 eV off."}, "notes": ["The remaining notes are on the crystal's structure and ground state.", "r²SCAN puts Cu's and Ag's filled d levels too high, so such a compound's gap is typically 0.6 to 1.1 eV too narrow, and can close."], "caution": "Some of these results are doubtful; see the notes after them.", "values": {"host_band_gap_eV": 2.64, "stable_charges": [2, 0, -1, -2], "transition_levels": [{"charges": "+2/0", "above_valence_band_eV": 0.45, "below_conduction_band_eV": 2.19}, {"charges": "0/-1", "above_valence_band_eV": 1.29, "below_conduction_band_eV": 1.34}, {"charges": "-1/-2", "above_valence_band_eV": 1.87, "below_conduction_band_eV": 0.77}], "formation_energy_with_fermi_level_at_valence_band_top_eV": {"+2": 1.72, "+1": 2.89, "0": 2.62, "-1": 3.91, "-2": 5.78}, "formation_energy_with_fermi_level_in_mid_gap_eV": 2.59, "growth_for_these_energies": {"favours_the_defect": "most", "chemical_potentials_from_elements_at_0_K_eV": {"Se": -0.31}, "in_equilibrium_with": ["the phases into which the crystal would decompose, in its place", "solid BSe from our own calculations", "solid B₇Se₃ from our own calculations"]}, "opposite_growth": {"chemical_potentials_from_elements_at_0_K_eV": {"Se": -0.11}, "in_equilibrium_with": ["the phases into which the crystal would decompose, in its place", "solid BSe from our own calculations", "solid BSe₂ from the Materials Project"], "adds_to_formation_energy_eV": 0.2}, "unpaired_electrons": {"+2": 0, "0": 0, "-1": 1, "-2": 0}, "capture_of_a_carrier": {"charge_before": 0, "captures": "electron", "zero_phonon_line_eV": 1.34, "relaxation_energy_eV": 0.22, "mean_phonon_energy_meV": 35, "huang_rhys_factor": 6.3, "classical_barrier_to_nonradiative_capture_eV": 1.4, "emission_peak_if_radiative_eV": 1.12, "emission_width_at_300_K_eV": 0.27}}, "structure": {"cell": {"a": 5.424, "c": 10.442}, "sites": [["Cu", "2a", 0, 0, 0], ["Cu", "2c", 0, 0.5, 0.25], ["Al", "2b", 0, 0, 0.5], ["B", "2d", 0, 0.5, 0.75], ["Se", "8g", 0.222, 0.2754, 0.8645]], "relaxed_in": "r²SCAN", "starting_structure": "a calculated one from the Open Quantum Materials Database"}, "ground_state": {"method": "r²SCAN", "program": "our DFT code", "energy_above_hull_meV_per_atom": 35, "magnetic_order": "none"}, "notes_on_the_results": {"notes": ["Charges from +2 to −2 were calculated, in a supercell of 48 atoms whose images lie 10.0 Å apart. There, at one mean-value k-point, away from Γ, VASP relaxed 16 defect structures with PBEsol, and then, with r²SCAN, the best at each charge that the defect held. A relaxation stops, often at its first step in the second functional, once it is predicted to gain under 4 meV more in the first or 8 meV in the second, and that gain is counted. One that runs out of steps may have up to 50 meV left. The size correction (after Kumagai and Oba) uses a static permittivity of 9.5.", "Aligned by the mean electrostatic potential, HSE06's valence-band top lies 0.63 eV below r²SCAN's, and its conduction-band bottom 0.16 eV above r²SCAN's, whose gap is 1.84 eV with the supercell's settings. Unless it is said below, a deep level stays put while those edges move, so its depth changes by that edge's shift.", "The level (+2/0) takes more than one electron at once (negative U), and there the charge +1 lies 0.73 eV higher.", "At a charge of +2, one Al atom nearby moves 1.2 Å away from the site, and then has 3 Se at 2.35 Å and 2 Cu at 2.65 Å. At a charge of 0, one Cu atom nearby moves 2.1 Å, into the empty site, and then has 1 B at 2.08 Å, 1 Cu at 2.38 Å and 1 Al at 2.52 Å. At a charge of −1, with one unpaired electron and 46% of the atoms' spin on one Cu and one B, one Cu atom nearby moves 2.1 Å, into the empty site, and then has 1 B at 2.02 Å, 1 Cu at 2.36 Å and 1 Al at 2.44 Å. At a charge of −2, one Cu atom nearby moves 2.3 Å, into the empty site, and then has 1 B at 1.95 Å, 1 Cu at 2.33 Å and 1 Al at 2.35 Å.", "These energies put the crystal 35 meV per atom above its competing phases of other formulas, so it is taken as level with them, which narrows the chemical potentials' range or fixes them.", "At a charge of 0 the defect can capture an electron from the conduction-band bottom, which frees 1.34 eV. The atoms then move, by 2.5 amu^½ Å in mass-weighted distance, and give 0.22 eV to phonons, so the emission peaks at 1.12 eV. Of that relaxation, 0.05 eV is the correction for the cell's size, mostly for the ions' polarisation beyond it. The motion and its forces are only those within the cell. By the forces that set off that motion, the phonons' mean energy is 35 meV, and so the Huang–Rhys factor is 6.3. That makes the band 0.21 eV wide at half its height in the cold, and 0.27 eV at 300 K. The two states' parabolas cross 1.4 eV up, which is the classical barrier to capture without light. Any error in HSE06's gap passes into these energies. Stiff modes rule the phonons' mean energy, so the Huang–Rhys factor is a lower bound. In our tests in GaN, this method's emission peaks were 0.15 to 0.9 eV too low.", "The level (+2/0) lies inside r²SCAN's own valence band, and would leave the gap if it moved with that edge to HSE06's. At a charge of 0, −1 and −2 it has in effect become Cu on Se's site beside a vacancy of Cu. No barrier to that change was calculated, so a plain vacancy may persist, with other levels. Only the nearest neighbours are listed, so longer bonds may be left out. HSE06 often makes so wide a gap too narrow, by a few tenths of an eV or, in the widest, by over 2 eV, so levels may lie further from one edge or both than is given, and one just inside the true gap may be missed. The edges' error also passes into the formation energies of charged states, and of those with a shallow or localised carrier."]}, "run_times": {"this_property": ["Our DFT code, r²SCAN single point (8 atoms, 75 k-points): 7 s on 4 vCPUs (AMD EPYC).", "Our DFT code, HSE06 single point with band energies (8 atoms, 75 k-points, bands at 3 k-points): 53 s on 16 vCPUs (AMD EPYC).", "Our DFT code, r²SCAN single point with band energies (8 atoms, 128 k-points, bands at 4 k-points): 8 s on 4 vCPUs (AMD EPYC).", "Our DFT code, r²SCAN DFPT Γ-point phonons, permittivity and Born charges with their ground state (8 atoms, 5×5×5 k-mesh, further k-points of its own for the field's response): 35 s on 16 vCPUs (AMD EPYC).", "pydefect, finite-size charge corrections, 23 runs: 2 to 5 s each on 4 vCPUs, summing to 58 s.", "Its runs, timed or not, include those on the perfect crystal, and any on an element, but not those behind its hull of competing phases."]}}